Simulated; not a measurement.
{"guest": "O", "face": "Al₃Sc(111)", "about": "O on the face and between the atoms under it. That bears on whether it gathers at the face of a growing film of Al3Sc, or is buried in it. The face was cut from the crystal with a = 4.09 Å, with Al and Sc outermost.", "coverage": "9 O atoms in the cell, or 10.3 on each nm². One goes under the face while the others stay on their sites.", "method": "Plane-wave PAW DFT in VASP 6.6.1, with its usual datasets at 450 eV. rev-vdW-DF2 made the structures, from the proposals of the learned potential PET-MAD. RPBE, BEEF-vdW and r²SCAN+rVV10 are single points on those, with all lengths scaled to each one's own lattice. The face is an ideal one, in a small cell with no other defect, and energies are electronic unless they say otherwise. The slab is Al54Sc18, 12.0 Å thick with its lowest 24 atoms held, in a cell of 0.87 nm² by 25.3 Å. Its k-mesh is 2×2 shifted for structures and 4×4 shifted for energies, which are extrapolated from a Gaussian smearing of 0.2 eV, and have a dipole correction. The slab's runs have no spin, and each state was tested for a magnet from one start in rev-vdW-DF2. Against rev-vdW-DF2's, lengths are +1.1% in RPBE, +0.1% in BEEF-vdW, -0.3% in r²SCAN+rVV10. A depth is measured from the surface that a ball of radius 4 Å traces as it rolls over the film's nuclei. An atom is on the face where that is negative, shallow down to 2.15 Å, and deep from there to 4.3 Å.", "search": "PET-MAD relaxed 64 layers on the lone atom's sites, and DFT 4 of them. The layer is the lowest whose atoms all stay apart and on the face. The atom that goes under is PET-MAD's most weakly bound, among those whose removal moves no other by over 0.9 Å, if there are any. PET-MAD relaxed 480 starts of that atom, on the face and under it, and found 105 minima that leave the other atoms on their sites. DFT relaxed the lowest few of each zone, and also started in up to three shallow holes where PET-MAD has no minimum. A zone's state is the lowest that ended there. Any structure in which whole planes of the film had slid was set aside, even if lower, since these values are for the unfaulted film. PET-MAD then tried 96 bands between near minima, and 48 pushes of the atom. A top is the highest saddle that DFT converged on the lowest route that was found between two states, and was followed down on both sides. A route may begin at any site on the face whose depth is less than −0.8 Å, since moves along the face are taken to be easier. A lower state or route may exist, and a hop this near the face needn't have the bulk's barrier. Last, as a test, each buried state with a film atom over 0.6 Å off its clean site was shaken at random, by about 0.08 Å an atom, and relaxed again. One such shake can miss an unstable state.", "known_errors": ["Our check against measurements, mostly quoted ones, had only lone atoms in pure metals, with no halogen and only two on a lattice site. It added the interstitials' zero-point energies. For the deepest H's energy against the enthalpy of solution in the bulk, in 14 cases (H), rev-vdW-DF2 was off by a mean 0.11 eV (24% of their mean size), and by 21% in the changes between them, which met our mark. The first figure is 42% in RPBE, 52% in BEEF-vdW and 23% in r²SCAN+rVV10. For the face's state against the deepest, beside the enthalpy of segregation, in 15 cases (C, S, Si and H), rev-vdW-DF2 was off by a mean 0.29 eV (23% of their mean size), and by 56% in the changes between them, which missed our mark. The first figure is 25% in RPBE, 25% in BEEF-vdW and 30% in r²SCAN+rVV10. Those on a lattice site were off by 0.70 eV (50%) and 0.75 eV (79%), against measurements that we had marked beforehand as weak.", "For the barriers against measured ones, most of which are of diffusion in the bulk and were set beside the inner hop's, in 15 cases (C, H, N and O), rev-vdW-DF2 was off by a mean 0.24 eV (18% of their mean size), and by 34% in the changes between them, which missed our mark. The first figure is 17% in RPBE, 19% in BEEF-vdW and 19% in r²SCAN+rVV10.", "In random samples, the differences between a case's states and tops moved by a mean 0.01 eV (1% of their mean size) and at most 0.10 eV, in 174 cases, with two more k-points each way in rev-vdW-DF2. Lone atoms' formation energies then moved by a mean 0.01 eV (1% of their mean size) and at most 0.14 eV, in 171 cases. The Bader charges' grid wasn't tested.", "Our DFT code, a second code with its own datasets, differed on the energies between states and tops by a mean 0.02 eV (1% of their mean size) and at most 0.14 eV, in 122 cases, and in r²SCAN+rVV10 by a mean 0.02 eV (1% of their mean size) and at most 0.15 eV, in 122 cases. It didn't repeat the formation energies.", "On lattice sites, a larger slab moved those differences in rev-vdW-DF2 by a mean 0.11 eV (13% of their mean size) and at most 0.53 eV, in 18 cases, and the formation energies by a mean 0.09 eV (5% of their mean size) and at most 0.59 eV, in 20 cases.", "Between the atoms, a larger slab moved those differences in rev-vdW-DF2 by a mean 0.08 eV (4% of their mean size) and at most 0.37 eV, in 9 cases, and the formation energies by a mean 0.05 eV (4% of their mean size) and at most 0.20 eV, in 9 cases.", "With three times the starts, on the same potential, 1 of 119 states and 1 of 15 tops were new or over 0.05 eV lower."], "states": {"on the face": {"mean_formation_energy_eV": {"from": "H2O less H2, in the gas", "rev-vdW-DF2": -2.3, "RPBE": -1.86, "BEEF-vdW": -2.21, "r²SCAN+rVV10": -2.42, "range": "0.56 eV, 25% of their mean size", "signs": "agree"}, "in_rev-vdW-DF2": {"depth_Å": -0.27, "height_over_the_clean_face's_outermost_atoms_Å": -0.19, "nearest_neighbours_Å": {"Al": [1.81, 1.86, 1.88], "Sc": [2.34]}, "nearest_other_guest_Å": 2.45, "bader_charge_e": -1.71, "largest_move_of_a_film_atom_Å": 1.95, "strain_energy_of_the_film_without_its_guests_on_the_structures_mesh_eV": 3.25, "wavenumbers_cm-1": "328 436 660", "it_and_its_neighbours_Å": "O 0.00 0.00 -0.19; Al -1.80 -0.10 -0.22; Al 1.25 -1.36 0.06; Al 1.30 1.32 0.12; Sc 0.12 -0.07 -2.52; O 4.53 1.73 1.11; O -2.51 -1.46 0.72; O -2.53 1.30 0.65; O 0.31 -2.75 0.65; O 0.33 2.71 0.72; O 4.51 -1.91 1.13; O 2.61 -4.22 0.65; O 2.07 -0.06 1.12"}}, "shallow": {"energy_over_that_on_the_face_eV": {"rev-vdW-DF2": -0.27, "RPBE": -0.31, "BEEF-vdW": -0.18, "r²SCAN+rVV10": -0.38, "range": "0.20 eV, 70% of their mean size", "signs": "agree"}, "in_rev-vdW-DF2": {"depth_Å": 0.23, "height_over_the_clean_face's_outermost_atoms_Å": -0.43, "nearest_neighbours_Å": {"Al": [1.82, 1.85, 1.93], "Sc": [2.21]}, "nearest_other_guest_Å": 2.58, "bader_charge_e": -1.72, "largest_move_of_a_film_atom_Å": 1.12, "strain_energy_of_the_film_without_its_guests_on_the_structures_mesh_eV": 2.15, "wavenumbers_cm-1": "358 449 616", "it_and_its_neighbours_Å": "O 0.00 0.00 -0.43; Al 0.49 1.71 -0.02; Al 0.53 -1.68 0.14; Al -0.26 0.03 -2.34; Sc -1.78 0.06 0.88; O -0.96 1.88 1.10; O 2.17 -1.28 0.74; O 2.12 1.45 0.67; O 4.93 -2.68 0.66; O 4.96 2.90 0.73; O -0.99 -1.78 1.15; O -2.79 -4.11 0.63; O -3.78 0.10 1.02"}}, "deep": {"energy_over_that_on_the_face_eV": {"rev-vdW-DF2": 1.24, "RPBE": 1.13, "BEEF-vdW": 1.39, "r²SCAN+rVV10": 1.28, "range": "0.26 eV, 21% of their mean size", "signs": "agree"}, "in_rev-vdW-DF2": {"depth_Å": 2.86, "height_over_the_clean_face's_outermost_atoms_Å": -3.04, "nearest_neighbours_Å": {"Al": [1.85, 1.85, 1.89], "Sc": [2.2]}, "nearest_other_guest_Å": 4.15, "bader_charge_e": -1.79, "largest_move_of_a_film_atom_Å": 0.84, "strain_energy_of_the_film_without_its_guests_on_the_structures_mesh_eV": 1.98, "wavenumbers_cm-1": "352 459 485", "it_and_its_neighbours_Å": "O 0.00 0.00 -3.04; Al 1.05 -1.26 -2.18; Al -1.65 0.31 -2.26; Al 0.11 0.29 -4.90; Sc 1.02 1.86 -2.44; O 0.23 0.56 1.07; O 3.29 -2.52 0.70; O 3.28 0.18 0.67; O 1.05 4.75 0.74; O -3.95 1.68 0.75; O 0.22 -2.87 1.02; O 3.40 3.37 0.72; O -2.67 -1.12 1.01"}}}, "barriers": {"rates": "By transition-state theory for one atom, at kT/h over the highest in free energy of the top and the two states, with no tunnelling or count of equivalent paths. Only that atom vibrates, harmonically and as in rev-vdW-DF2, with modes under 50 cm⁻¹ raised to that. At a top it has the two modes across its own motion.", "°C": [200, 300, 400], "from the face to the shallow state": {"route": "PET-MAD's route has 3 saddles, of which DFT tried the highest 2. DFT tried the tops of 3 routes.", "inward": {"barrier_eV": {"rev-vdW-DF2": 1.47, "RPBE": 1.46, "BEEF-vdW": 1.48, "r²SCAN+rVV10": 1.68, "range": "0.22 eV, 14% of their mean size"}, "rev-vdW-DF2_zero_point_change_to_the_top_eV": -0.03, "rev-vdW-DF2_prefactor_at_300_°C_per_s": "7.8e+12", "log10_rate_constant_per_s": {"rev-vdW-DF2": [-2.5, 0.2, 2.1], "RPBE": [-2.4, 0.3, 2.2], "BEEF-vdW": [-2.6, 0.1, 2.0], "r²SCAN+rVV10": [-4.7, -1.6, 0.6], "range": [2.3, 1.9, 1.6]}}, "outward": {"barrier_eV": {"rev-vdW-DF2": 1.75, "RPBE": 1.77, "BEEF-vdW": 1.67, "r²SCAN+rVV10": 2.06, "range": "0.39 eV, 22% of their mean size"}, "rev-vdW-DF2_zero_point_change_to_the_top_eV": -0.03, "rev-vdW-DF2_prefactor_at_300_°C_per_s": "8.1e+12", "log10_rate_constant_per_s": {"rev-vdW-DF2": [-5.4, -2.2, 0.1], "RPBE": [-5.6, -2.4, -0.1], "BEEF-vdW": [-4.6, -1.5, 0.7], "r²SCAN+rVV10": [-8.7, -4.9, -2.2], "range": [4.1, 3.4, 2.9]}}, "top_in_rev-vdW-DF2": {"depth_Å": 1.1, "height_over_the_clean_face's_outermost_atoms_Å": -0.76, "nearest_neighbours_Å": {"Al": [1.84, 1.87], "Sc": [2.14]}, "nearest_other_guest_Å": 2.5, "bader_charge_e": -1.69, "largest_move_of_a_film_atom_Å": 1.89, "strain_energy_of_the_film_without_its_guests_on_the_structures_mesh_eV": 3.95, "wavenumbers_cm-1": "409 512", "it_and_its_neighbours_Å": "O 0.00 0.00 -0.76; Al 0.93 -0.41 0.77; Al -1.56 -0.68 0.03; Sc 0.15 -1.22 -2.51; O -0.65 3.13 0.92; O 2.51 0.36 0.76; O 2.39 3.04 0.60; O -4.68 -1.05 0.63; O 0.20 -4.21 0.87; O -0.59 -0.08 1.67; O -2.28 -2.29 0.50; O -3.60 1.83 1.21"}, "minima_on_its_two_sides_in_rev-vdW-DF2": {"outer": {"is": "shallow", "depth_Å": 0.37, "eV_against_the_top_on_the_structures_mesh": -0.69}, "inner": {"is": "shallow", "depth_Å": 0.23, "eV_against_the_top_on_the_structures_mesh": -1.74}}}, "from the shallow state to the deep state": {"route": "PET-MAD's route has 3 saddles, of which DFT tried the highest 3. DFT tried the tops of 3 routes.", "inward": {"barrier_eV": {"rev-vdW-DF2": 1.86, "RPBE": 1.84, "BEEF-vdW": 1.93, "r²SCAN+rVV10": 2.07, "range": "0.23 eV, 12% of their mean size"}, "rev-vdW-DF2_zero_point_change_to_the_top_eV": -0.04, "rev-vdW-DF2_prefactor_at_300_°C_per_s": "1.0e+13", "log10_rate_constant_per_s": {"rev-vdW-DF2": [-6.4, -3.0, -0.5], "RPBE": [-6.2, -2.8, -0.4], "BEEF-vdW": [-7.1, -3.6, -1.1], "r²SCAN+rVV10": [-8.7, -4.9, -2.2], "range": [2.5, 2.1, 1.8]}}, "outward": {"no_single_barrier_or_rate": "In rev-vdW-DF2 on the structures' mesh, the route passes a minimum 0.21 eV under this state, at a depth of 1.9 Å, from which it has to climb 0.58 eV. That minimum would hold the atom, and the top's height wouldn't give the time that this way takes.", "top_over_this_state_eV": {"rev-vdW-DF2": 0.35, "RPBE": 0.39, "BEEF-vdW": 0.36, "r²SCAN+rVV10": 0.41, "range": "0.06 eV, 16% of their mean size"}}, "top_in_rev-vdW-DF2": {"depth_Å": 1.2, "height_over_the_clean_face's_outermost_atoms_Å": -1.29, "nearest_neighbours_Å": {"Al": [1.86, 1.96, 2.2], "Sc": [2.27, 2.35]}, "nearest_other_guest_Å": 2.53, "bader_charge_e": -1.79, "largest_move_of_a_film_atom_Å": 0.75, "strain_energy_of_the_film_without_its_guests_on_the_structures_mesh_eV": 1.96, "wavenumbers_cm-1": "289 489", "it_and_its_neighbours_Å": "O 0.00 0.00 -1.29; Al 0.77 -1.23 -2.46; Al 1.31 0.70 -0.01; Al -1.92 0.41 -2.29; Sc -1.07 -0.92 0.49; Sc 0.67 1.92 -2.46; O -0.12 0.74 1.13; O 2.98 -2.40 0.68; O 2.91 0.32 0.69; O 0.77 4.88 0.69; O -4.28 1.83 0.74; O -0.10 -2.63 0.90; O 3.12 3.54 0.65; O -3.00 -1.00 0.99"}, "minima_on_its_two_sides_in_rev-vdW-DF2": {"outer": {"is": "shallow", "depth_Å": 0.24, "eV_against_the_top_on_the_structures_mesh": -1.83}, "inner": {"is": "shallow", "depth_Å": 1.47, "eV_against_the_top_on_the_structures_mesh": -0.44}}}}, "doubts": ["Some of these results are doubtful; see the notes after them."], "notes_on_the_results": {"doubts": ["The layer has rebuilt the face, with one of the film's atoms 1.9 Å off its clean site. The film's sites are counted from that form, and other such forms may be lower.", "The top before the deep state has a minimum on its inner side that lies 0.07 eV under that side's state, so the barrier from there is that much higher."]}, "run_times": ["rev-vdW-DF2 single points on a crystal at several volumes in VASP (4 atoms): 396 s on 16 vCPUs (AMD EPYC).", "RPBE single points on a crystal at several volumes in VASP (4 atoms): 30 s on 16 vCPUs (AMD EPYC).", "BEEF-vdW single points on a crystal at several volumes in VASP (4 atoms): 408 s on 16 vCPUs (AMD EPYC).", "r²SCAN+rVV10 single points on a crystal at several volumes in VASP (4 atoms): 170 s on 16 vCPUs (AMD EPYC).", "a search with the learned potential PET-MAD, 9 runs (72 to 81 atoms): 22 to 6,640 s each on 16 vCPUs (AMD EPYC, Intel Xeon).", "rev-vdW-DF2 relaxation of a slab in VASP, with the learned potential PET-MAD choosing the steps, 19 runs (72 to 81 atoms): 306 to 1,580 s each on 16 vCPUs (AMD EPYC, Intel Xeon).", "rev-vdW-DF2 single point on a slab in VASP, with Bader's charges by critic2, 8 runs (72 to 81 atoms): 544 to 1,082 s each on 16 vCPUs (AMD EPYC, Intel Xeon).", "RPBE, BEEF-vdW and r²SCAN+rVV10 single points on a slab in VASP, 6 runs (72 to 81 atoms): 2,452 to 5,331 s each on 16 vCPUs (AMD EPYC, Intel Xeon).", "rev-vdW-DF2 test for spin in VASP (72 atoms): 769 s on 16 vCPUs (AMD EPYC).", "rev-vdW-DF2 test for spin, force constants of a guest, and single point without it in VASP, 5 runs (81 atoms): 1,569 to 2,270 s each on 16 vCPUs (AMD EPYC).", "rev-vdW-DF2 search for a saddle in VASP, with the learned potential PET-MAD choosing the steps, 9 runs (81 atoms): 742 to 1,847 s each on 16 vCPUs (AMD EPYC, Intel Xeon).", "rev-vdW-DF2 relaxations from a saddle's two sides in VASP, with the learned potential PET-MAD choosing the steps, 2 runs (81 atoms): 2,670 to 3,030 s each on 16 vCPUs (AMD EPYC).", "rev-vdW-DF2 band between two minima in VASP, with the learned potential PET-MAD choosing the steps, 2 runs (81 atoms): 755 to 4,086 s each on 32 vCPUs (AMD EPYC, Intel Xeon).", "rev-vdW-DF2 relaxation of a molecule, and its single points in four functionals, in VASP, 2 runs (2 to 3 atoms): 132 to 209 s each on 16 vCPUs (AMD EPYC)."]}